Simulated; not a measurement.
{"formula": "Na3PS4", "space_group": "P-42_1c", "property": "the electronic and static permittivities, Born charges and optical vibrations at Γ", "method": {"name": "the dielectric response, starting from the crystal as relaxed in PBE0", "program": "our DFT code", "run_in": "PBE0", "as_run": ["Our DFT code calculated the response to a field and the vibrations at Γ by perturbation theory in PBE0, for the relaxed crystal. The force constants come from a coarser k-mesh than usual, and are corrected by the change that r²SCAN shows between the two."], "by_quantity": ["birefringence: PBE0, of the electrons alone, at long wavelengths; in size", "refractive index: PBE0, of the electrons alone, at long wavelengths"], "in_general": "Perturbation theory gives the electronic permittivity and, except in most magnets, the Born charges. Where it can't take the ground state's functional, another stands in. Harmonic vibrations give the ions' part. Against measurements, r²SCAN's electronic permittivity was typically 5% off (HSE06's 2%), at worst 31% high or 66% low, and the top frequency 3%. Across 120 crystals, r²SCAN's static permittivity was typically 4% off below 20, and 21% above. Our DFT code gives the electrons' response and force constants. A repeat uses VASP. Our own scripts take slopes where runs give only forces or Berry phases, impose symmetry and sum rules, find the modes, and apply Gonze and Lee's formulas."}, "notes": ["Our DFT code calculated the response to a field and the vibrations at Γ by perturbation theory in PBE0, for the relaxed crystal. The force constants come from a coarser k-mesh than usual, and are corrected by the change that r²SCAN shows between the two."], "values": {"electronic_permittivity": 3.71, "static_permittivity": 10.3, "refractive_index": 1.927, "birefringence": 0.01, "lowest_optical_vibration_at_Γ_in_cm⁻¹": 24, "highest_vibration_at_Γ_without_the_longitudinal_shift_in_cm⁻¹": 578, "highest_vibration_at_Γ_with_the_longitudinal_shift_in_cm⁻¹": 581}, "structure": {"cell": {"a": 6.967, "c": 7.114}, "sites": [["Na", "2a", 0, 0, 0], ["Na", "4d", 0, 0.5, 0.0847], ["P", "2b", 0, 0, 0.5], ["S", "8e", 0.1505, 0.1891, 0.3355]], "relaxed_in": "PBE0", "starting_structure": "a measured one from the Crystallography Open Database"}, "notes_on_the_results": {"notes": ["Electronic permittivity ε∞, with the ions held: 3.73 in the plane of a and b and 3.69 along c, with a mean of 3.71. Well below the gap and above the vibrations, the mean gives a refractive index of 1.927, and the birefringence is 0.010, with the lower index for a field along c.", "Born charges in e, as means over directions: Na1 +1.24 (principal values +1.11, +1.11 and +1.48), Na2 +1.18 (principal values +1.05, +1.08 and +1.41), P +2.69, S −1.57 (principal values −2.23, −1.25 and −1.22).", "Static permittivity, with the ions free and the cell held: 10.6 in the plane of a and b and 9.59 along c, with a mean of 10.3. Of the 6.58 that the ions add to the mean, 2.21 comes from the vibration at 71 cm⁻¹ (kinetic energy 74% Na and 21% S), 1.17 from that at 84 cm⁻¹ (83% Na and 13% S) and 0.71 from that at 92 cm⁻¹ (57% S, 32% Na and 11% P). The lowest vibration that adds 0.1 or more is at 24 cm⁻¹ (66% Na and 32% S), and adds 0.12. The polar vibrations' mean frequency, weighted by what each adds and taken over inverse squares, is 82 cm⁻¹.", "Optical vibrations at Γ, without the longitudinal shift, run from 24 to 578 cm⁻¹, and number 45. The lowest one's kinetic energy is 66% Na and 32% S, and the highest one's 65% P and 34% S. With the field that a long polar wave brings, the highest frequency in any direction is 581 cm⁻¹."]}, "run_times": {"this_calculation": ["Our DFT code, PBE0 DFPT Γ-point phonons with their ground state (16 atoms, 3×3×3 k-mesh): 10 min on 32 vCPUs (Intel Xeon).", "Our DFT code, r²SCAN DFPT Γ-point phonons with their ground state, 2 runs (16 atoms): 23 s (3×3×3 k-mesh) and 36 s (48 k-points) on 16 vCPUs (Intel Xeon).", "Our DFT code, PBE0 single point (16 atoms, 3×3×3 k-mesh): 24 s on 16 vCPUs (Intel Xeon).", "Our DFT code, PBE0 DFPT permittivity and Born charges with their ground state (16 atoms, 3×3×3 k-mesh): 4.5 min on 32 vCPUs (AMD EPYC).", "Together these used 8.3 vCPU-hours."]}}